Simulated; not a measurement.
{"formula": "NaMnSi2O6", "space_group": "C2/c", "property": "lattice thermal conductivity", "of": {"temperature_K": 300}, "method": {"name": "the phonons' Boltzmann equation with three-phonon, four-phonon and isotope scattering but none by spins, and wave-like tunnelling between branches, on forces from r²SCAN+U", "program": "The DFT code, phono3py 4.13 and FourPhonon 1.3, with our own scripts for the force constants", "known_error": "In our test of r²SCAN near 300 K on 44 crystals that are bonded in three dimensions, it lay typically 13% above single crystals' measured values and 50% above polycrystals', and one in ten was off by a factor of 2. None of those was a metal or a magnet, or held hydrogen."}, "notes": ["The conductivity is a mean over directions, for the perfect lattice as it is at 0 K, whether or not that survives to this temperature.", "The force constants were fitted to the forces in 70 randomly displaced supercells, with Born charges found by perturbation theory with PBEsol+U, on the crystal as relaxed in that, with a U of 3.9 eV on Mn.", "The forces are those of the ferromagnetic state that was calculated, at 0 K. Heat that the spins carry is left out, and so is their scattering of phonons. That scattering would lower the lattice's part, above all where the spins are disordered. In our test at 300 K, MnF₂, MnO and MnTe, and NiO and Fe₂O₃ with a U, came out at 0.7 to 1.4 times their measured conductivities, but Cr₂O₃ at 3.4 times.", "The strongest bonds set the cubic forces' share, which says little of a loosely held atom.", "The carriers' medians are weighted by the heat that each mode carries, and that of the free path needn't be the product of the other two. These medians follow whichever modes still carry the heat, so more scattering can raise them.", "Branches are counted from the lowest at each wavevector.", "The phonons' mesh has 350 wavevectors, and a listed mode's share of the heat is that of all its equivalent wavevectors together. The modes nearest Γ also stand for the longer waves that the mesh misses, so their shares, and those of the lowest frequencies, depend on the mesh.", "Tunnelling between branches is in the conductivity, and is left out of the shares of the heat and of the medians.", "An element's sites are numbered in the order in which the structure lists them.", "The heat capacity and the diffusivity too are the vibrations' alone.", "Wavevectors q are in the reciprocal axes of the conventional cell.", "The remaining notes are on the crystal's structure and ground state.", "In our tests on oxides, the gap in r²SCAN with a U missed measured ones by 0.5 eV on average, and was about as often too wide as too narrow.", "r²SCAN+U can choose the wrong magnetic order, or give one to a crystal that really has none."], "structure": {"cell": {"a": 9.523, "b": 8.618, "c": 5.369, "beta": 105.1}, "sites": [["Na", "4e", 0, 0.2022, 0.25], ["Mn", "4e", 0, 0.5937, 0.25], ["Si", "8f", 0.2055, 0.0885, 0.7522], ["O", "8f", 0.1183, 0.4234, 0.1636], ["O", "8f", 0.1387, 0.2596, 0.695], ["O", "8f", 0.1435, 0.0082, 0.98]], "relaxed_in": "r²SCAN+U (U = 1.7 eV on Mn)", "starting_structure": "a measured one from the Crystallography Open Database"}, "values": {"conductivity_W_per_m_K": 8.0, "conductivity_by_axis_W_per_m_K": {"a": 7.0, "b": 7.3, "c": 10}, "principal_conductivities_W_per_m_K": [6.4, 7.3, 10], "isotopically_pure_conductivity_W_per_m_K": 8.0, "conductivity_in_100_nm_grains_W_per_m_K": 5.5, "conductivity_by_axis_within_one_100_nm_grain_W_per_m_K": {"a": 4.8, "b": 4.8, "c": 7.5}, "frequency_below_which_heat_is_carried_in_100_nm_grains_cm-1": {"50%": 110, "90%": 336}, "percent_of_heat_by_the_lowest_three_branches_in_100_nm_grains": 59, "lattice_thermal_diffusivity_mm2_per_s": 3.1, "isochoric_heat_capacity_MJ_per_m3_K": 2.61, "heat_carriers": {"median_free_path_nm": 37, "median_speed_km_per_s": 4.0, "median_lifetime_ps": 8.3, "percent_of_heat_capacity_that_carries_half_the_heat": 0.8}, "frequency_below_which_heat_is_carried_cm-1": {"50%": 82, "90%": 282}, "percent_of_heat_by_frequency_cm-1": {"0 to 50": 20, "50 to 100": 42, "100 to 150": 14, "150 to 200": 7, "200 to 250": 6, "250 to 300": 4, "300 to 350": 2, "350 to 400": 1, "400 to 450": 1, "over 450": 4}, "percent_of_heat_by_branch": {"1": 23, "2": 28, "3": 20, "4": 2, "5": 2, "6": 2, "7 to 60": 23}, "modes_that_carry_the_most_heat": [{"branch": 3, "at": "q = (1/5, 0, 0)", "equivalent_wavevectors": 2, "frequency_cm-1": 58, "speed_km_per_s": 7.8, "lifetime_ps": 25, "percent_of_heat": 3.6}, {"branch": 2, "at": "q = (0, 0, 1/7)", "equivalent_wavevectors": 2, "frequency_cm-1": 40, "speed_km_per_s": 4.2, "lifetime_ps": 65, "percent_of_heat": 3.6}, {"branch": 3, "at": "q = (0, 1/5, 0)", "equivalent_wavevectors": 2, "frequency_cm-1": 60, "speed_km_per_s": 7.6, "lifetime_ps": 22, "percent_of_heat": 3.3}, {"branch": 2, "at": "q = (1/5, 1/5, 0)", "equivalent_wavevectors": 4, "frequency_cm-1": 47, "speed_km_per_s": 4.3, "lifetime_ps": 38, "percent_of_heat": 3.1}, {"branch": 1, "at": "q = (0, 1/5, 0)", "equivalent_wavevectors": 2, "frequency_cm-1": 33, "speed_km_per_s": 4.0, "lifetime_ps": 55, "percent_of_heat": 2.4}, {"branch": 1, "at": "q = (1/5, 0, 0)", "equivalent_wavevectors": 2, "frequency_cm-1": 29, "speed_km_per_s": 4.7, "lifetime_ps": 38, "percent_of_heat": 2.0}, {"branch": 3, "at": "q = (1/5, 1/5, 0)", "equivalent_wavevectors": 4, "frequency_cm-1": 82, "speed_km_per_s": 7.0, "lifetime_ps": 8.5, "percent_of_heat": 1.8}, {"branch": 1, "at": "q = (1/5, 1/5, 0)", "equivalent_wavevectors": 4, "frequency_cm-1": 41, "speed_km_per_s": 4.0, "lifetime_ps": 26, "percent_of_heat": 1.8}], "heat_capacity_weighted_anharmonic_linewidth_percent_of_frequency": 1.5, "cubic_forces_at_classical_thermal_displacements_percent_of_harmonic": 14, "four_phonon_percent_of_heat_carrying_phonons_scattering": 9, "tunnelling_percent_of_conductivity": 7}, "ground_state": {"method": "r²SCAN+U", "program": "dft", "energy_above_hull_meV_per_atom": 0, "magnetic_order": "ferromagnetic"}, "notes_on_the_results": {"notes": ["The direction of the lowest principal value lies 8° from the normal to b and c.", "The conductivity would be 11% higher without four-phonon scattering, and unchanged in the relaxation-time approximation.", "Our own correction for the longest sound waves, which phono3py's mesh samples poorly, gives 15% of the conductivity.", "The grains' walls are taken to scatter every phonon. The conductivity in grains includes 0.58 W/(m K) of tunnelling, which was calculated again with the walls' scattering added to the modes' widths. The values by axis within one grain include tunnelling.", "Tunnelling isn't calculated again for the mean values without four-phonon scattering and with one isotope of each element, but is held at 0.58 W/(m K).", "By the fitted force constants, the lowest optical mode at Γ is 127 cm⁻¹, with 83% of its kinetic energy on Na; and the lowest mode of the waves that double the cell, at the zone-boundary point q = (1, 0, 0), is 82 cm⁻¹, with 51% of its kinetic energy on O (37% on O3 and 11% on O1), 20% on Na, 14% on Si and 14% on Mn. A mode can be low because its atoms are heavy, so these shares needn't show which atom is held most loosely.", "A separate calculation of its harmonic spectrum, by frozen waves, found no imaginary mode at its own wavevectors."]}, "run_times": {"this_property": ["Drawing of randomly displaced supercells: 3 s on 4 vCPUs (AMD EPYC).", "r²SCAN+U single point, 74 runs (spin-polarised): from 16 s (60 atoms, 9 k-points) to 76 s (100 atoms, 12 k-points) on 16 vCPUs (AMD EPYC), summing to 41 min.", "PBEsol+U single point, 4 runs (20 atoms, spin-polarised): from 9 s (30 k-points, light settings) to 15 s (48 k-points) on 4 vCPUs (AMD EPYC), summing to 47 s.", "PBEsol+U single point (20 atoms, 180 k-points, spin-polarised): 16 s on 16 vCPUs (AMD EPYC).", "PBEsol+U search for the lowest filling of the orbitals, 2 runs (20 atoms, 12 k-points, spin-polarised, light settings): 7 to 8 s each on 4 vCPUs (AMD EPYC).", "PBEsol+U relaxation (20 atoms, 48 k-points, spin-polarised, 5 steps): 11 s on 16 vCPUs (AMD EPYC).", "PBEsol+U single point with band energies, 2 runs (20 atoms, 180 k-points, spin-polarised): 16 s (bands at 6 k-points) and 23 s (bands at 90 k-points) on 16 vCPUs (AMD EPYC).", "PBEsol+U DFPT permittivity and Born charges with their ground state (20 atoms, 120 k-points, further k-points of its own for the field's response, spin-polarised): 77 s on 16 vCPUs (AMD EPYC).", "phono3py and FourPhonon, phonon Boltzmann transport with three-phonon scattering and randomly sampled four-phonon processes, after a fit of force constants to given forces (20 atoms, 350 three-phonon q-points): 4.9 min on 16 vCPUs (Intel Xeon).", "Together these used 13 vCPU-hours."]}}